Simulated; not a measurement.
{"formula": "K4ICl3", "space_group": "Cmmm", "property": "spin–orbit splittings at the band edges", "method": {"name": "r²SCAN with spin–orbit coupling", "program": "dft", "known_error": "In our tests on 11 semiconductors with no atom heavier than tellurium, r²SCAN's split-off energies were typically 5% under the measured ones (in Carrier and Wei, arXiv:cond-mat/0403409), while its gaps are usually too narrow, and its spin splittings have had only one test against measurement (Sakano et al., arXiv:1205.3005)."}, "notes": ["The bands, and so the gap, were made self-consistent with spin–orbit coupling, with no atom moved.", "The crystal has an inversion, which with time reversal keeps every level twofold, so no band's spins are split.", "The remaining notes are on the crystal's structure and ground state.", "The gap of a halide in r²SCAN+rVV10 is typically 25 to 35% too narrow, by our tests.", "With spin–orbit coupling a gap in r²SCAN+rVV10 is usually too narrow, so it needn't be nearer the real one than the gap without."], "caution": "Some of these results are doubtful; see the notes after them.", "values": {"r²SCAN_gap_without_the_coupling_eV": 4.76, "r²SCAN_gap_with_the_coupling_eV": 4.57, "valence_top_at": "Γ", "conduction_bottom_at": "Γ", "valence_spin_splitting_meV": 0, "valence_spin_splitting_coefficient_α_eV_Å": 0, "conduction_spin_splitting_meV": 0, "conduction_spin_splitting_coefficient_α_eV_Å": 0}, "structure": {"cell": {"a": 9.117, "b": 12.893, "c": 4.556}, "sites": [["K", "4g", 0.2294, 0, 0], ["K", "4j", 0, 0.2402, 0.5], ["I", "2c", 0.5, 0, 0.5], ["Cl", "2d", 0, 0, 0.5], ["Cl", "4e", 0.25, 0.25, 0]], "relaxed_in": "r²SCAN+rVV10", "starting_structure": "a calculated one from the Alexandria database"}, "ground_state": {"method": "r²SCAN+rVV10", "program": "dft", "energy_above_hull_meV_per_atom": 26, "magnetic_order": "none"}, "notes_on_the_results": {"notes": ["Without the coupling, the valence edge at Γ has three levels within 411 meV. With it, the second pair of levels there lies 330 meV lower than the first, and the third 976 meV lower. The closest fit to one threefold level has a split-off energy of 755 meV. That doesn't count as a value, since levels so far apart may be unrelated, and fit by chance.", "Without the coupling, the conduction edge isn't a threefold level that lies clear of the other bands, so it gets no split-off energy."]}, "run_times": {"this_property": ["r²SCAN single point, 2 runs (8 atoms): 8 s (32 k-points) and 11 s (128 k-points) on 4 vCPUs (Intel Xeon).", "r²SCAN single point with band energies, 2 runs (8 atoms, 32 k-points): 9 s (bands at 4 k-points) and 20 s (bands at 63 k-points) on 4 vCPUs (Intel Xeon).", "r²SCAN+SOC single point with band energies (8 atoms, 32 k-points, with a search for the band edges over many further k-points): 14 s on 16 vCPUs (Intel Xeon).", "Together these used 6.9 vCPU-minutes."]}}